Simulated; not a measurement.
{"formula": "Pu2Pt2In", "space_group": "P4/mbm", "property": "a calculation that gave no result", "of": {"calculation": "a slab", "settings": {"faces": 3, "most_electrons": 2100, "hybrid_electrons": 1200, "states": true, "thickness": 12, "hybrid": false}, "face": "(1 0 0)", "cut": "1 of 2"}, "method": {"name": "a slab, for the crystal as relaxed in r²SCAN", "program": "dft"}, "notes": ["The remaining notes are on the crystal's structure and ground state.", "A partly filled 5f shell has several states in r²SCAN, and a calculation can end in one that is up to 0.1 eV per atom above the lowest, with another gap and another ranking of the magnetic orders. In our tests, r²SCAN's volumes for metals with moments on plutonium ran from 6% too small to 10% too large.", "The ground state's moments on plutonium are the spins alone, without the orbital moments that spin–orbit coupling brings. The real moments on plutonium, and their order, may be quite different, and in many such metals they vanish.", "DFT can miss strong correlation in the 5f bands of plutonium, so the real states at the Fermi level may be quite different.", "r²SCAN can give a metal moments that are too large, or that the real one lacks, and can choose the wrong order."], "caution": "The crystal's structure or ground state is in some doubt; see the notes after the results.", "structure": {"cell": {"a": 7.718, "c": 3.827}, "sites": [["Pu", "4g", 0.1737, 0.6737, 0], ["Pt", "4h", 0.3697, 0.8697, 0.5], ["In", "2b", 0, 0, 0.5]], "relaxed_in": "r²SCAN", "starting_structure": "a calculated one from the Materials Project"}, "ground_state": {"method": "r²SCAN", "program": "dft", "energy_above_hull_meV_per_atom": 1, "magnetic_order": "antiferromagnetic"}, "notes_on_the_results": {"notes": ["The slab of (1 0 0) gave no values. A run needed more time or memory than it was given.", "The remaining notes are on the crystal's structure and ground state.", "In its magnetic order, a distortion strains the crystal by up to 0.5% and shifts atoms by up to 0.02 Å, which is averaged out in the structure that is given.", "Spin–orbit coupling takes the ground state's density of states at the Fermi level from 1.02 to 1.67 per eV per atom. So large a change may come from a sharp peak, and is then unreliable."]}, "run_times": {"this_calculation": ["The learned potential PET-OMat, first guess at the structure, which DFT may not use (20 atoms): 10 s on 4 vCPUs (Intel Xeon).", "The learned potential PET-OMat, screening and relaxations of candidate slabs, 3 runs (at most 96 atoms): from 41 s (1 face) to 3.1 min (9 faces) on 16 vCPUs, summing to 5.3 min.", "r²SCAN relaxation in a fixed cell (40 atoms, 20 k-points, spin-polarised, cell with vacuum, 6 steps): 3.3 h on 16 vCPUs (Intel Xeon).", "r²SCAN relaxation in a fixed cell, 4 runs (spin-polarised, cell with vacuum): from 61 min (80 atoms, 15 k-points, 5 steps) to 3.8 h (40 atoms, 20 k-points, 4 steps) on 32 vCPUs, summing to 11 h.", "r²SCAN single point, 3 runs (spin-polarised): from 13 min (20 atoms, 480 k-points) to 1.9 h (40 atoms, 40 k-points, cell with vacuum) on 16 vCPUs (Intel Xeon), summing to 2.3 h.", "r²SCAN single point, 3 runs (40 atoms, 40 k-points, spin-polarised, cell with vacuum): 1.9 to 2.5 h each on 32 vCPUs (Intel Xeon), summing to 6.5 h.", "r²SCAN relaxation in a fixed cell, with its SCF unconverged, 4 runs (40 atoms, spin-polarised, cell with vacuum): from 59 min (20 k-points) to 2.6 h (20 k-points, 3 steps) on 16 vCPUs (Intel Xeon), summing to 5.7 h.", "r²SCAN relaxation in a fixed cell, unfinished (40 atoms, 25 k-points, spin-polarised, cell with vacuum): 5.0 h on 32 vCPUs (Intel Xeon).", "r²SCAN single point, with its SCF unconverged, 2 runs (80 atoms, 32 k-points, spin-polarised, cell with vacuum): 84 min to 2.9 h each on 32 vCPUs (Intel Xeon).", "r²SCAN single point, with its SCF unconverged, 3 runs (40 atoms, 40 k-points, spin-polarised, cell with vacuum): 87 min to 3.0 h each on 16 vCPUs (Intel Xeon), summing to 6.4 h.", "r²SCAN single point, out of memory (80 atoms, 32 k-points, spin-polarised, cell with vacuum): 4 s on 32 vCPUs (Intel Xeon).", "Together these used 1153 vCPU-hours."]}}